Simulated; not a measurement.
{"formula": "InAlWO6", "space_group": "P-31c", "property": "phonon spectrum", "method": {"name": "harmonic phonons by finite displacements in r²SCAN", "program": "The DFT code for the forces and phonopy 4.13 for the interpolation, with our own scripts for the force constants and sums", "known_error": "In our tests of r²SCAN on insulators without moments, the highest optical frequency at Γ, without any longitudinal shift, was typically 1.3% from the measured one (91 crystals) and the entropy at 298 K 1.2% (62), with nine in ten within about 6 and 4%, but one soft polar mode was 30% too low."}, "notes": ["The force constants are from frozen waves at 4 distinct wavevectors, on a superlattice that is at least 9 Å across.", "The LO–TO splitting is from Born charges and ε∞ found by perturbation theory with r²SCAN.", "On a superlattice under 10 Å across the displacements may be off by 5% or more, since it has few of the long waves on which they rest.", "The sums over the modes are given whether or not the crystal survives to each temperature, and leave out anharmonicity and thermal expansion.", "An instability between the calculated wavevectors could be missed, as could a weak one to a uniform strain.", "The Debye temperature is that of a Debye spectrum with the same mean frequency, and can lie far from the usual one, which rests on the sound waves.", "The dispersion's lines are in the reciprocal axes of the conventional cell, and run from Γ up to the wave that doubles the primitive cell. A point with * is interpolated, which is least sure for the lowest branches, and can make a real mode imaginary. At ζ = 0 the longitudinal modes have their shift for that direction. On a superlattice under 10 Å across, a low mode with * can be off by half or more, as one was in our test of HfVGe.", "The values leave out spin–orbit coupling.", "The remaining notes are on the crystal's structure and ground state.", "In a wide-gap oxide of Ti, V, Nb, Ta, Mo or W, the gap in r²SCAN is typically 0 to 15% below the measured edge of absorption, by our tests."], "values": {"has_imaginary_modes": false, "highest_frequency_cm-1": 841, "optical_frequencies_at_gamma_cm-1": [104, 104, 122, 130, 130, 134, 175, 183, 183, 206, 216, 240, 240, 269, 269, 298, 298, 313, 313, 353, 373, 396, 397, 397, 411, 411, 423, 460, 460, 463, 463, 508, 508, 521, 527, 527, 530, 610, 610, 618, 620, 622, 638, 638, 646, 646, 676, 676, 792, 826, 828], "frequencies_at_zone_boundary_cm-1": {"M": [59, 91, 104, 108, 126, 139, 144, 149, 155, 171, 179, 199, 214, 232, 254, 275, 278, 283, 287, 328, 336, 344, 347, 365, 380, 380, 401, 402, 410, 416, 450, 460, 471, 476, 487, 515, 528, 532, 555, 568, 583, 606, 619, 632, 637, 641, 658, 673, 686, 698, 747, 763, 832, 836], "A": [59, 59, 59, 59, 94, 94, 165, 165, 165, 165, 171, 171, 239, 239, 255, 255, 255, 255, 305, 305, 305, 305, 360, 360, 405, 405, 405, 405, 413, 413, 461, 461, 461, 461, 518, 518, 518, 518, 535, 535, 618, 618, 618, 618, 620, 620, 666, 666, 666, 666, 791, 791, 827, 827], "L": [90, 90, 101, 101, 122, 122, 144, 144, 167, 167, 198, 198, 216, 216, 255, 255, 292, 292, 305, 305, 342, 342, 355, 355, 379, 379, 386, 386, 424, 424, 454, 454, 473, 473, 504, 504, 528, 528, 562, 562, 593, 593, 630, 630, 645, 645, 661, 661, 690, 690, 754, 754, 834, 834]}, "dispersion_cm-1": {"(ζ, 0, 0)": {"ζ = 0": [0, 0, 0, 104, 104, 122, 130, 134, 142, 175, 183, 192, 206, 216, 240, 247, 269, 269, 298, 313, 313, 353, 358, 373, 396, 397, 397, 411, 413, 423, 460, 460, 463, 473, 508, 521, 527, 527, 530, 610, 610, 618, 619, 620, 622, 638, 646, 646, 662, 676, 792, 800, 826, 828], "ζ = 1/4*": [60, 66, 88, 110, 112, 129, 140, 147, 160, 162, 172, 179, 204, 217, 247, 255, 266, 287, 310, 324, 339, 343, 358, 367, 379, 398, 402, 403, 406, 414, 457, 465, 471, 480, 494, 504, 532, 540, 542, 584, 594, 612, 616, 628, 628, 640, 646, 667, 674, 678, 776, 780, 825, 839], "ζ = 1/2": [59, 91, 104, 108, 126, 139, 144, 149, 155, 171, 179, 199, 214, 232, 254, 275, 278, 283, 287, 328, 336, 344, 347, 365, 380, 380, 401, 402, 410, 416, 450, 460, 471, 476, 487, 515, 528, 532, 555, 568, 583, 606, 619, 632, 637, 641, 658, 673, 686, 698, 747, 763, 832, 836]}, "(ζ, ζ, 0)": {"ζ = 0": [0, 0, 0, 104, 104, 122, 130, 134, 142, 175, 183, 192, 206, 216, 240, 247, 269, 269, 298, 313, 313, 353, 358, 373, 396, 397, 397, 411, 413, 423, 460, 460, 463, 473, 508, 521, 527, 527, 530, 610, 610, 618, 619, 620, 622, 638, 646, 646, 662, 676, 792, 800, 826, 828], "ζ = 1/3*": [90, 90, 103, 121, 121, 128, 150, 150, 157, 170, 187, 187, 235, 235, 245, 267, 288, 288, 306, 306, 342, 342, 356, 356, 394, 394, 398, 401, 413, 419, 451, 451, 453, 464, 507, 507, 521, 524, 559, 559, 580, 580, 635, 637, 637, 656, 656, 663, 701, 701, 737, 758, 836, 836], "ζ = 1/2": [59, 91, 104, 108, 126, 139, 144, 149, 155, 171, 179, 199, 214, 232, 254, 275, 278, 283, 287, 328, 336, 344, 347, 365, 380, 380, 401, 402, 410, 416, 450, 460, 471, 476, 487, 515, 528, 532, 555, 568, 583, 606, 619, 632, 637, 641, 658, 673, 686, 698, 747, 763, 832, 836]}, "(0, 0, ζ)": {"ζ = 0": [0, 0, 0, 104, 104, 122, 130, 130, 165, 183, 183, 206, 216, 240, 240, 241, 269, 269, 298, 298, 313, 313, 354, 373, 396, 397, 397, 411, 411, 423, 460, 460, 463, 463, 508, 508, 527, 527, 530, 539, 610, 610, 618, 622, 638, 638, 646, 646, 676, 676, 790, 792, 826, 828], "ζ = 1/4*": [30, 30, 51, 87, 87, 117, 146, 146, 166, 179, 179, 187, 230, 241, 244, 244, 265, 265, 300, 300, 311, 311, 356, 368, 399, 399, 403, 410, 410, 420, 460, 460, 462, 462, 511, 511, 525, 525, 532, 538, 612, 612, 619, 622, 628, 628, 656, 656, 674, 674, 791, 792, 826, 827], "ζ = 1/2": [59, 59, 59, 59, 94, 94, 165, 165, 165, 165, 171, 171, 239, 239, 255, 255, 255, 255, 305, 305, 305, 305, 360, 360, 405, 405, 405, 405, 413, 413, 461, 461, 461, 461, 518, 518, 518, 518, 535, 535, 618, 618, 618, 618, 620, 620, 666, 666, 666, 666, 791, 791, 827, 827]}}, "density_of_states": {"bin_width_cm-1": 50, "percent_of_modes": [0, 5, 9, 8, 5, 6, 7, 9, 6, 9, 7, 6, 9, 7, 1, 3, 4]}, "mean_frequency_cm-1": 410, "mean_frequency_by_element_cm-1": {"In": 161, "Al": 409, "W": 190, "O": 489}, "debye_temperature_of_the_mean_frequency_K": 787, "widest_gap_cm-1": 29, "branch_groups": [{"branches": 30, "range_cm-1": [0, 429], "kinetic_energy_percent": {"O": 51, "In": 20, "W": 18, "Al": 11}}, {"branches": 4, "range_cm-1": [447, 480], "kinetic_energy_percent": {"O": 80, "Al": 16}}, {"branches": 16, "range_cm-1": [487, 702], "kinetic_energy_percent": {"O": 87, "Al": 11}}, {"branches": 2, "range_cm-1": [731, 800], "kinetic_energy_percent": {"O": 89}}, {"branches": 2, "range_cm-1": [825, 841], "kinetic_energy_percent": {"O": 98}}], "zero_point_energy_meV_per_atom": 76.3, "vibrational_free_energy_meV_per_atom": {"50 K": 76, "100 K": 75, "200 K": 68, "298 K": 54, "600 K": -22, "1000 K": -177}, "vibrational_entropy_J_per_K_mol_atoms": {"50 K": 0.9, "100 K": 3.7, "200 K": 10.3, "298 K": 16.5, "600 K": 30.9, "1000 K": 42.9}, "isochoric_heat_capacity_J_per_K_mol_atoms": {"50 K": 2.2, "100 K": 6.2, "200 K": 13.3, "298 K": 17.8, "600 K": 22.6, "1000 K": 24.1}, "isochoric_specific_heat_at_298_K_J_per_g_K": 0.379, "mean_on_site_force_constant_N_per_m": {"In": 215, "Al": 305, "W": 639, "O": 256}, "rms_displacement_along_one_axis_at_298_K_Å": {"In": 0.065, "Al": 0.065, "W": 0.056, "O": 0.071}, "rms_displacement_along_one_axis_at_0_K_Å": {"In": 0.033, "Al": 0.044, "W": 0.027, "O": 0.052}, "rms_displacement_by_axis_at_298_K_Å": {"In": {"c": 0.061, "perpendicular to c": 0.067}, "Al": {"c": 0.074, "perpendicular to c": 0.06}, "W": {"c": 0.063, "perpendicular to c": 0.053}, "O": {"c": 0.073, "perpendicular to c": 0.069}}}, "structure": {"cell": {"a": 4.982, "c": 9.185}, "sites": [["In", "2b", 0, 0, 0], ["Al", "2c", "1/3", "2/3", 0.25], ["W", "2d", "2/3", "1/3", 0.25], ["O", "12i", 0.0027, 0.36, 0.1375]], "relaxed_in": "r²SCAN", "starting_structure": "a calculated one from the Alexandria database"}, "ground_state": {"method": "r²SCAN", "program": "dft", "energy_above_hull_meV_per_atom": 12, "magnetic_order": "none"}, "notes_on_the_results": {"notes": ["The optical frequencies at Γ are without the shift of the longitudinal modes, which takes none above the highest.", "The zone's boundary is listed only where a wave doubles the cell. The softest mode there has 50% of its kinetic energy on W and 45% on In. In moves furthest."]}, "run_times": {"this_property": ["r²SCAN single point (18 atoms, 96 k-points): 14 s on 4 vCPUs (AMD EPYC).", "r²SCAN single point, 47 runs: from 8 s (18 atoms, 96 k-points) to 34 s (36 atoms, 48 k-points) on 16 vCPUs, summing to 13 min.", "r²SCAN DFPT permittivity and Born charges with their ground state (18 atoms, 75 k-points, further k-points of its own for the field's response): 14 s on 16 vCPUs (AMD EPYC).", "phonopy, phonon spectrum and thermal properties from given force constants (18 atoms): 6 s on 4 vCPUs (AMD EPYC).", "phonopy, phonon density of states from given force constants (18 atoms): 4 s on 4 vCPUs (AMD EPYC).", "phonopy, phonon dispersion from given force constants (18 atoms): 2 s on 4 vCPUs (AMD EPYC).", "Together these used 3.6 vCPU-hours."]}}